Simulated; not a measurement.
{"material": "amorphous Hf₇₄Mg₁₉Al₇ oxynitride with 48% N", "nominal_atomic_percent": {"Al": 2.88, "Hf": 30.43, "Mg": 7.81, "N": 28.26, "O": 30.61}, "how_its_cells_were_made": "The learned potential PET-MAD-S 1.6 cooled 6 melts of about 101 atoms (starting temperature 4400 to 4500 K) at 98 to 290 K/ps, with its pressure corrected to DFT's, to 45% of their starting temperature, and then to 300 K in a few ps. VASP, in r²SCAN+rVV10 without spin, then relaxed each glass's atoms and volume at 0 K. Springs kept the hot anions from pairing. So fast a quench leaves more disorder than a real glass has, and the composition may really crystallise or unmix.", "cell": "Number 4 of 6. One cell's values scatter about the glass's.", "atoms_in_the_cell": {"Al": 2, "Hf": 31, "Mg": 8, "N": 28, "O": 31}, "structure": {"method": "A learned potential's quench, last relaxed in r²SCAN+rVV10 by our DFT code.", "cubic_cell_side_angstrom": 10.836, "positions_angstrom": {"Al": [[5.53, 5.43, 1.67], [9.09, 3.02, 5.1]], "Hf": [[6.3, 9.6, 5.48], [0.93, 10.12, 1.46], [8.8, 5.46, 1.6], [3.37, 0.36, 6.84], [8.8, 2.27, 8.83], [8.85, 7.69, 9.83], [0.38, 5.39, 6.13], [9.43, 2.23, 1.72], [6.44, 1.87, 6.54], [9.17, 10.08, 7.53], [6.32, 3.15, 3.71], [3.29, 5.04, 3.44], [9.07, 0.1, 3.98], [3.09, 5.81, 9.08], [3.58, 10.82, 10.65], [6.34, 10.7, 2.83], [0.9, 1.35, 9.85], [3.42, 1.32, 3.4], [8.79, 7.73, 5.1], [8.0, 4.9, 6.87], [5.67, 7.84, 0.05], [3.06, 3.5, 6.8], [5.82, 4.59, 9.15], [1.37, 8.7, 8.79], [3.57, 8.66, 2.38], [6.29, 7.44, 7.83], [3.17, 7.69, 5.98], [6.37, 2.25, 0.72], [0.64, 1.8, 5.91], [0.18, 5.07, 9.5], [0.53, 7.48, 3.3]], "Mg": [[3.27, 3.42, 0.6], [7.93, 8.26, 2.07], [1.96, 6.4, 0.94], [8.96, 10.83, 0.13], [6.01, 10.57, 8.86], [0.75, 3.65, 3.32], [1.03, 9.66, 5.11], [5.6, 5.97, 5.24]], "N": [[7.19, 3.34, 8.12], [5.02, 6.55, 9.41], [7.18, 0.72, 4.85], [7.75, 9.09, 3.95], [4.44, 2.24, 5.81], [9.66, 5.97, 10.71], [10.05, 1.99, 3.92], [0.1, 7.36, 5.39], [1.99, 1.77, 7.49], [5.38, 4.87, 3.5], [8.24, 2.11, 10.76], [1.53, 10.18, 10.18], [8.17, 0.51, 2.14], [7.0, 6.5, 1.13], [6.86, 8.74, 9.5], [5.37, 4.0, 0.36], [7.34, 3.42, 5.42], [2.82, 10.73, 1.98], [10.17, 8.59, 8.55], [7.81, 8.74, 6.7], [3.9, 6.45, 1.89], [1.36, 3.64, 5.39], [5.35, 1.67, 2.53], [4.04, 4.06, 8.5], [2.79, 3.16, 2.72], [10.8, 1.05, 0.83], [1.59, 8.2, 1.71], [5.12, 7.94, 6.06]], "O": [[7.56, 6.3, 5.35], [10.24, 10.59, 5.92], [5.9, 9.03, 1.82], [2.72, 1.83, 10.52], [9.6, 4.7, 5.2], [2.13, 9.51, 6.77], [4.72, 10.06, 4.03], [10.26, 4.05, 1.91], [7.64, 0.67, 8.0], [10.74, 9.66, 3.36], [10.63, 3.12, 9.47], [3.93, 8.85, 0.26], [9.1, 8.93, 0.57], [1.34, 5.67, 3.03], [9.95, 0.51, 9.02], [7.8, 6.3, 8.53], [2.44, 8.35, 4.18], [3.36, 5.7, 5.44], [5.55, 0.71, 10.57], [3.88, 10.51, 8.7], [7.63, 3.57, 2.22], [2.09, 0.61, 4.92], [5.46, 10.83, 6.89], [9.39, 6.95, 2.88], [5.99, 5.49, 7.11], [2.83, 7.43, 7.89], [9.67, 2.42, 6.72], [1.38, 6.97, 9.85], [1.63, 5.05, 7.79], [9.94, 5.24, 7.72], [2.04, 4.77, 10.62]]}}, "density": {"method": "The volume that VASP's r²SCAN+rVV10 gave after the learned potential's quench.", "known_error": "It was 4% from the measured density (root mean square) in 45 oxide glasses and dense films.", "g_per_cm3": 8.7}, "thermal_conductivity": {"method": "Calculated by the harmonic theory of Allen and Feldman, in r²SCAN+rVV10 without spin, by our plane-wave PAW DFT code. That relaxed the cell's atoms again at its volume, to 0.003 eV/Å, and found its force constants by perturbation theory, at 500 eV and Γ. They were interpolated to 4×4×4 wavevectors, with the long-ranged forces of the Born charges. A mode's diffusivity sums its couplings to the others by the heat flux, and we gave that sum's delta function a Gaussian's standard deviation of 1.2 meV, which is four spacings of the lower half of the modes. The modes have Bose–Einstein statistics, and the structure is frozen at every temperature. Anharmonicity, the long free paths of sound waves, any electrons' heat and a film's interfaces are left out.", "known_error": "It usually reads low, and it failed its check on films. For about 55 bulk oxide glasses at room temperature, it gave a median 0.8 of the measured value, and 0.65 to 1.1 for eight in ten. About a quarter of those were measured as diffusivities, which we multiplied by our own heat capacities. For 19 oxide and nitride films the median was 0.8 too, but that range was 0.5 to 1.6, and it predicted the changes between one laboratory's films no better than assuming none. In–Zn and In–Ga–Zn oxides read 0.45 to 0.75, and no oxide of Hf or Zr could be checked. Other temperatures are nearly unchecked, and the cold values can be much lower still, as Si₃N₄'s was at 100 K.", "cautions": ["Some of these results are doubtful; see the notes after them."], "at_300_k_w_per_m_k": 0.73, "along_x_y_and_z_at_300_k_w_per_m_k": [0.787, 0.727, 0.678], "by_temperature_w_per_m_k": {"100 K": 0.361, "150 K": 0.492, "200 K": 0.596, "250 K": 0.674, "300 K": 0.73, "400 K": 0.803, "500 K": 0.843, "600 K": 0.868}, "notes_on_the_results": {"cautions": ["In this cell, the Bragg reflections are near or over our limit for a glass, so there may be some crystalline order."]}}, "dielectric_response": {"method": "Perturbation theory in r²SCAN+rVV10 by our DFT code, on a shifted 2×2×2 mesh, with the ions' part from the harmonic modes at Γ. One soft mode can dominate that part in a cell.", "known_error": "These weren't themselves checked against measurements. In 356 oxide cells both constants were a median 2% above those of a method in VASP, whose static constant erred by about 25% against measured oxides. That one was 1.6 to 1.8 times too high for five of nine films with much La or Zr, and only 0.4 to 0.6 of the four highest measured constants, those of Nb₂O₅, SrTa₂O₆, LaLuO₃ and a bismuth borate.", "electronic_dielectric_constant": 5.43, "static_dielectric_constant": 22.0, "mean_born_charges_e": {"Al": 2.67, "Hf": 4.78, "Mg": 2.16, "N": -3.2, "O": -2.62}}, "notes_on_the_results": {"remarks": ["1 of the 6 melts showed Bragg peaks at first, and ended amorphous only when cooled again, faster."]}, "run_times": ["r²SCAN+rVV10 relaxation, perturbation theory with a field and Allen–Feldman sums in our DFT code (100 atoms): 1,114 s on 16 vCPUs (AMD EPYC)."]}